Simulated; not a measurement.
{"formula": "CaGeO3", "space_group": "Pnma", "property": "point defect", "of": {"defect": "Li on Ca's site"}, "method": {"name": "r²SCAN supercell at one k-point, searched from several starting structures in PBEsol, corrected for its size, and set against HSE06's band edges", "program": "VASP 6.6.1, with our DFT code for the band edges and the permittivity, and pydefect 0.10.1 for the correction", "known_error": "Twenty-four acceptors' levels were 0.26 eV from measured ones on average, and mostly too deep, and localised holes were up to 0.8 eV too deep; formation energies were 0.5 eV off for Schottky and Frenkel pairs, nearly all in halides, and a like calculation of neutral oxygen vacancies was 0.8 eV off."}, "notes": ["Charges from +3 to −1 were calculated, in a supercell of 80 atoms whose images lie 10.5 Å apart. There, at one mean-value k-point, away from Γ, VASP relaxed 15 defect structures with PBEsol, and then, with r²SCAN, the best at each charge that the defect held. A relaxation stops, often at its first step in the second functional, once it is predicted to gain under 4 meV more in the first or 8 meV in the second, and that gain is counted. One that runs out of steps may have up to 50 meV left. The size correction (after Kumagai and Oba) uses a static permittivity of 17.1 to 19.0 by axis.", "This Li has no valence electron left to give once the defect's charge is −1, so at +1 the further holes are on the host's atoms. Only the nearest neighbours are listed, so longer bonds may be left out. HSE06 often makes so wide a gap too narrow, by a few tenths of an eV or, in the widest, by over 2 eV, so levels may lie further from one edge or both than is given, and one just inside the true gap may be missed. The edges' error also passes into the formation energies of charged states, and of those with a shallow or localised carrier.", "The remaining notes are on the crystal's structure and ground state.", "A real form can lie above another if it is made at high pressure or temperature. DFT can also misrank two forms, as r²SCAN puts rutile above anatase, and hcp Co above bcc.", "The gap in r²SCAN is typically 20 to 30% too narrow, by our tests."], "caution": "Some of these results are doubtful; see the notes after them.", "structure": {"cell": {"a": 5.285, "b": 7.449, "c": 5.261}, "sites": [["Ca", "4c", 0.035, 0.25, 0.493], ["Ge", "4a", 0, 0, 0], ["O", "4c", 0.4882, 0.25, 0.5676], ["O", "8d", 0.2145, 0.5351, 0.7136]], "relaxed_in": "r²SCAN", "starting_structure": "a calculated one from the Materials Project"}, "values": {"host_band_gap_eV": 3.88, "stable_charges": [1, 0, -1], "transition_levels": [{"charges": "+1/0", "above_valence_band_eV": null, "below_conduction_band_eV": null}, {"charges": "0/-1", "above_valence_band_eV": 0.91, "below_conduction_band_eV": 2.98, "kind": "hole localised at the defect"}], "formation_energy_with_fermi_level_at_valence_band_top_eV": {"+1": 1.98, "0": 2.21, "-1": 3.12}, "formation_energy_with_fermi_level_in_mid_gap_eV": 1.17, "growth_for_these_energies": {"favours_the_defect": "most", "chemical_potentials_from_elements_at_0_K_eV": {"Li": -3.01, "Ca": -5.89}, "in_equilibrium_with": ["the phases into which the crystal would decompose, in its place", "O₂ gas at 1000 K and 1 bar", "solid Ca₂GeO₄ from the Materials Project", "solid Li₂GeO₃ from the Materials Project"]}, "unpaired_electrons": {"+1": 0, "0": 1, "-1": 0}, "capture_of_a_carrier": {"charge_before": 0, "captures": "electron", "zero_phonon_line_eV": 2.98, "relaxation_energy_eV": 1.02, "mean_phonon_energy_meV": 61, "huang_rhys_factor": 16.9, "classical_barrier_to_nonradiative_capture_eV": 0.94, "emission_peak_if_radiative_eV": 1.96, "emission_width_at_300_K_eV": 0.65}}, "ground_state": {"method": "r²SCAN", "program": "our DFT code", "energy_above_hull_meV_per_atom": 65, "magnetic_order": "none"}, "notes_on_the_results": {"notes": ["Aligned by the mean electrostatic potential, HSE06's valence-band top lies 0.83 eV below r²SCAN's, and its conduction-band bottom 0.21 eV above r²SCAN's, whose gap is 2.85 eV with the supercell's settings. Unless it is said below, a deep level stays put while those edges move, so its depth changes by that edge's shift.", "The level (+1/0) isn't settled, since if the localised hole comes out too deep, it comes out too near the valence band. The crossing (+1/−1) doesn't depend on that, and lies 0.57 eV above the valence-band top. At the level (0/−1) the hole is localised on a single O (one with 3 Ca and 2 Ge neighbours). Its energy is taken from the orbital that it empties, in the distorted cell with that orbital filled, since r²SCAN would spread it out, and moves with the valence-band top from r²SCAN to HSE06.", "At a charge of −1, it has 4 O at 2.09 to 2.77 Å, where Ca had 8 O at 2.32 to 2.60 Å (of which 4 O are now 2.77 to 2.93 Å away), and lies 0.4 Å off the site. At a charge of +1, it has 6 O at 2.02 to 2.73 Å, where Ca had 8 O at 2.32 to 2.60 Å (of which 2 O are now 2.86 Å away), and lies 0.4 Å off the site, and one O atom has moved 1.2 Å off its site, and two O have formed a bond of 1.52 Å. At a charge of 0 the defect has the localised hole. 70% of its orbital is on one O. The O's 2 bonds to Ge, of 1.87 Å, lengthen by 0.10 Å, and its 3 bonds to Ca, of 2.31 to 2.93 Å, change by between −0.03 and +0.08 Å. Farther out, one Li at 2.77 Å moves most, by 0.18 Å outwards.", "These energies put the crystal 56 meV per atom above its competing phases of other formulas, so it is taken as level with them, which narrows the chemical potentials' range or fixes them.", "At a charge of 0 the defect can capture an electron from the conduction-band bottom, which frees 2.98 eV. The atoms then move, by 1.8 amu^½ Å in mass-weighted distance, and give 1.02 eV to phonons, so the emission peaks at 1.96 eV. Of that relaxation, 0.36 eV is the correction for the cell's size, mostly for the ions' polarisation beyond it. The motion and its forces are only those within the cell. By the forces that set off that motion, the phonons' mean energy is 61 meV, and so the Huang–Rhys factor is 17. That makes the band 0.59 eV wide at half its height in the cold, and 0.65 eV at 300 K. The two states' parabolas cross 0.94 eV up, which is the classical barrier to capture without light. Any error in HSE06's gap passes into these energies. Stiff modes rule the phonons' mean energy, so the Huang–Rhys factor is a lower bound. In our tests in GaN, this method's emission peaks were 0.15 to 0.9 eV too low.", "By this method a hole also traps itself in the perfect crystal, by 0.39 eV, so no more than the rest of its depth binds it to the defect.", "These numbers aren't settled, and are only for information. Counted from the valence-band top, the runs put the level (+1/0) at 0.23 eV.", "O₂ is taken as no richer than at 1000 K and 1 bar, and all else is at 0 K. With the Fermi level less than 0.77 eV below the conduction-band bottom its energy is below zero, so it would form until it had pushed the Fermi level back. No growth is in equilibrium with so unstable a crystal. Its own atoms' chemical potentials are on average 0.06 eV higher than those that are used, and one element's may be many times that, which would shift the formation energies, but not the levels.", "The remaining notes are on the crystal's structure and ground state.", "The crystal lies 65 meV per atom above another structure of this formula, one from the Materials Project in space group I4_1/a."]}, "run_times": {"this_property": ["Our DFT code, r²SCAN single point (20 atoms, 54 k-points): 9 s on 4 vCPUs (AMD EPYC).", "Our DFT code, HSE06 single point (20 atoms, 54 k-points): 46 s on 16 vCPUs (AMD EPYC).", "Our DFT code, r²SCAN single point with band energies (20 atoms, 96 k-points, bands at 4 k-points): 15 s on 4 vCPUs (AMD EPYC).", "Our DFT code, r²SCAN DFPT Γ-point phonons, permittivity and Born charges with their ground state (20 atoms, 72 k-points, further k-points of its own for the field's response): 61 s on 16 vCPUs (AMD EPYC).", "pydefect, finite-size charge corrections, 26 runs: 2 to 3 s each on 4 vCPUs, summing to 55 s.", "Its runs, timed or not, include those on the perfect crystal, and any on an element, but not those behind its hull of competing phases."]}}